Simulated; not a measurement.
{"formula": "La2AgCuO2Se2", "space_group": "P-4m2", "property": "dielectric response", "method": {"name": "r²SCAN perturbation theory, at 0 K", "program": "dft", "known_error": "In our tests against measurements, in r²SCAN, electronic permittivities over 5, in transition metals' compounds, were typically 16% too high (12 crystals)."}, "notes": ["Our six compounds of Cu had electronic permittivities 15 to 38% too high.", "The indices and the reflectance, at normal incidence, hold well below the gap and above the vibrations, and the polarisability is by Clausius and Mossotti's relation. A single permittivity is a mean over directions, and the single index and the reflectance follow from the mean electronic permittivity. The principal indices are listed lowest first, and the birefringence is their spread.", "Tensors have x along a and y in the plane of a and b, and a Born tensor is that of the atom at its site's listed position, with a row for each direction of the field. An element's sites are numbered in the structure's order.", "The listed frequencies are harmonic, at Γ and transverse, with each degenerate set given once, and a negative one is imaginary. Stability away from Γ wasn't calculated.", "The remaining notes are on the crystal's structure and ground state.", "r²SCAN binds monovalent Cu in oxides too weakly against divalent Cu and the metal, by about 0.1 eV for each Cu atom in our test against measurement. So it makes Cu₂O unstable against CuO and Cu, though the real one is stable.", "r²SCAN puts Cu's and Ag's filled d levels too high, so such a compound's gap is typically 0.6 to 1.1 eV too narrow, and can close."], "caution": "Some of these results are doubtful; see the notes after them.", "values": {"static_permittivity": null, "electronic_permittivity": 6.88, "ionic_permittivity": null, "refractive_index": 2.62, "principal_refractive_indices": [2.539, 2.664, 2.664], "birefringence": 0.125, "reflectance_below_the_gap": 0.201, "electronic_polarisability_Å3_per_formula_unit": 24.2, "static_permittivity_tensor": null, "electronic_permittivity_tensor": [[7.1, 0, 0], [0, 7.1, 0], [0, 0, 6.45]], "born_charges_e": [{"site": "Ag", "mean": 0.9, "tensor": [[1.04, 0, 0], [0, 1.04, 0], [0, 0, 0.64]]}, {"site": "La", "mean": 4.69, "tensor": [[4.63, 0, 0], [0, 4.65, 0], [0, 0, 4.8]]}, {"site": "Cu", "mean": 1.05, "tensor": [[1.18, 0, 0], [0, 1.18, 0], [0, 0, 0.77]]}, {"site": "O1", "mean": -3.3, "tensor": [[-3.18, 0, 0], [0, -3.18, 0], [0, 0, -3.55]]}, {"site": "O2", "mean": -3.31, "tensor": [[-3.18, 0, 0], [0, -3.18, 0], [0, 0, -3.57]]}, {"site": "Se", "mean": -2.36, "tensor": [[-2.66, 0, 0], [0, -2.49, 0], [0, 0, -1.94]]}], "infrared_active_frequencies_cm-1": [-7, 48, 67, 79, 84, 119, 143, 155, 294, 301, 424, 439], "permittivity_that_each_adds": null, "other_optical_frequencies_cm-1": [161, 196], "highest_polar_longitudinal_frequency_cm-1": 532}, "structure": {"cell": {"a": 4.096, "c": 9.142}, "sites": [["Ag", "1a", 0, 0, 0], ["La", "2g", 0, 0.5, 0.3664], ["Cu", "1b", 0.5, 0.5, 0], ["O", "1c", 0.5, 0.5, 0.5], ["O", "1d", 0, 0, 0.5], ["Se", "2g", 0, 0.5, 0.8163]], "relaxed_in": "r²SCAN", "starting_structure": "a calculated one from the Open Quantum Materials Database"}, "ground_state": {"method": "r²SCAN", "program": "dft", "energy_above_hull_meV_per_atom": 29, "magnetic_order": "none"}, "notes_on_the_results": {"notes": ["The static permittivity is too unsure to count as a result. A polar vibration, at 7i cm⁻¹, is too near zero to tell whether the crystal would distort, since for such a vibration a real frequency under 20 cm⁻¹ can't be told from an imaginary one. From the electrons and the real vibrations alone, the static permittivity would be 23.8 in the plane of a and b and 20.7 along c, with a mean of 22.8. That leaves out a polar vibration that came out imaginary or at zero, so a real crystal's value may be far higher for a field along that vibration's dipole.", "The lowest optical vibration's kinetic energy is 34% Ag, 29% Se, 24% Cu and 12% La, and the highest one's 91% O."]}, "run_times": {"this_property": ["r²SCAN DFPT Γ-point phonons, permittivity and Born charges with their ground state (8 atoms, 100 k-points, further k-points of its own for the field's response): 35 s on 16 vCPUs (AMD EPYC).", "r²SCAN DFPT Γ-point phonons with their ground state (8 atoms, 384 k-points): 53 s on 16 vCPUs (AMD EPYC).", "Together these used 23 vCPU-minutes."]}}